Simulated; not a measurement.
{"formula": "InAl2Cl8", "space_group": "C2/m", "property": "refractive index and optical absorption", "method": {"name": "r²SCAN+rVV10 by independent particles, moved to HSE06's gap, without excitons, local fields, phonons or spin–orbit coupling", "program": "dft", "known_error": "We have no test on magnets, and in our tests on 54 other crystals with direct gaps over 1.2 eV, it missed the refractive index measured below the gap by 3% on average."}, "notes": ["In a magnet one shift for all transitions is crude, and those within an ion's own shell, which colour many such crystals, are missing. Local fields would lower the index and the absorption most for light polarised perpendicular to its chains.", "Spin–orbit coupling, which is left out, may change the gap and this spectrum.", "The onsets share the error of HSE06's gap. We have no test on such magnets, and in our tests on 44 magnetic insulators of 3d metals HSE06 missed the measured gap by 0.7 eV on average.", "The remaining notes are on the crystal's structure and ground state.", "r²SCAN+rVV10 can choose the wrong magnetic order, or give one to a crystal that really has none."], "caution": "The crystal's structure or ground state is in some doubt; see the notes after the results.", "structure": {"cell": {"a": 12.873, "b": 7.592, "c": 6.265, "beta": 98.2}, "sites": [["In", "2a", 0, 0, 0], ["Al", "4i", 0.1904, 0, 0.6452], ["Cl", "4i", 0.1803, 0, 0.2962], ["Cl", "4i", 0.3504, 0, 0.7723], ["Cl", "8j", 0.1034, 0.2227, 0.7467]], "relaxed_in": "r²SCAN+rVV10", "starting_structure": "a calculated one from the Alexandria database"}, "values": {"refractive_index_at_long_wavelengths": 1.87, "electronic_permittivity": 3.51, "refractive_index_at_589_nm": 1.76, "refractive_index_at_589_nm_by_polarisation": {"along b": 1.73, "along a": 1.74, "perpendicular to the ab plane": 1.82}, "birefringence_at_long_wavelengths": 0.185, "birefringence_at_589_nm": 0.083, "abbe_number": null, "onset_of_direct_absorption_at_1_per_μm_eV": 1.21, "onset_above_band_gap_eV": 0.05, "onset_of_direct_absorption_at_10_per_μm_eV": 1.21, "direct_absorption_at_589_nm_per_μm": 0, "efficiency_of_an_ideal_solar_cell_0.5_μm_thick_by_direct_absorption_percent": 4.4}, "ground_state": {"method": "r²SCAN+rVV10", "program": "dft", "energy_above_hull_meV_per_atom": 102, "magnetic_order": "antiferromagnetic"}, "notes_on_the_results": {"notes": ["Every transition is moved up by 0.56 eV, which makes the least direct gap 1.21 eV, as in HSE06. The band gap in HSE06 is 1.16 eV, and without phonons nothing is absorbed between the two.", "The transition across r²SCAN+rVV10's least direct gap is weak: its Kane energy 2|p|²/m is 0.15 eV, as a mean over polarisations. No transition at that point up to 3.0 eV higher has a mean Kane energy of 1 eV. But absorption is strong just above that gap, so the transition across the least direct gap doesn't describe the edge.", "Up to 8 eV, the mean ε₂, smoothed by 0.1 eV, has 5 peaks, of which the lowest in energy and the most prominent are 0.68 at 3.7 eV, 1.9 at 4.8 eV, 1.7 at 5.5 eV and 2.0 at 7.5 eV.", "The mean index rises by 0.0874 from 656 to 486 nm, for an Abbe number of 8.7, which doesn't count, since the crystal absorbs at or near those wavelengths.", "Sunlight (AM1.5G) offers 41.9 mA/cm² above the band gap of 1.16 eV, of which a film 500 nm thick on a mirror, with no reflection at its front, absorbs 5.9 by direct transitions. With only the radiative loss of a perfect absorber with that gap, a film's efficiency would be 4.4%.", "The remaining notes are on the crystal's structure and ground state.", "At its size, the gap in r²SCAN+rVV10 is typically 20 to 40% too narrow, by our tests, and can be under half the real one."]}, "run_times": {"this_property": ["HSE06 single point with band energies (22 atoms, 18 k-points, bands at 6 k-points, spin-polarised): 23 s on 32 vCPUs (AMD EPYC).", "r²SCAN+rVV10 single point with independent-particle optics (22 atoms, 72 k-points, 36-point k-mesh for the optics, 183 bands, k·p interpolation between the k-points, spin-polarised): 48 s on 16 vCPUs (AMD EPYC).", "r²SCAN+rVV10 single point with independent-particle optics (22 atoms, 72 k-points, 1 k-point for the optics, 34 empty bands, spin-polarised): 32 s on 16 vCPUs (AMD EPYC).", "Together these used 34 vCPU-minutes."]}}